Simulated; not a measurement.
{"formula": "Cs3Nb2AsSe11", "space_group": "Cc", "property": "orbital make-up of the electronic states", "method": {"name": "r²SCAN+rVV10, with Löwdin's projections of the states", "program": "our DFT code", "known_error": "In our tests on 61 crystals, our DFT code and VASP agreed within 0.05 eV on a centre and 1 point on a share nine times in ten, but another choice of orbitals often changes a share by 10 to 60% of itself, and typically moves a centre by 0.1 eV, or by 0.3 for an early metal's d and 0.7 for a metal's p."}, "notes": ["Our DFT code projects the states on free atoms' orbitals, made orthogonal by Löwdin's method, and our own script averages over energy, so counts and shares are approximate.", "A shell's centre is the mean energy of the middle 80% of its filled states, over all its element's atoms, and its marks are the means around their 10% and 90% points. Its count includes its share of the bonds, so a formally empty shell has one too.", "Energies are from the valence-band top, and states are counted down to −17 eV. A shell may have gaps between its marks, so its centre is a mean and needn't be a level. Weight in a distant band can pull a mark far out, and the centre too.", "The shares of the highest filled and the lowest empty state are means over any states that are degenerate with them. Those within 0.3 eV can differ, since a flatter band nearby can outweigh that state.", "The rest of the states lies in shells that aren't named, such as most elements' outer s, or in no orbital, as between the atoms. Most metals' empty p shells aren't projected on, so their neighbours' counts and shares take in part of that weight.", "The empty d shell of Cs isn't projected on, so the other atoms' shares take in part of that weight.", "These states are calculated without spin–orbit coupling, which would split Cs 5p and Se 4p.", "The remaining notes are on the crystal's structure and ground state.", "The gap in r²SCAN+rVV10 is typically 20 to 30% too narrow, by our tests."], "values": {"filled_shells": {"Cs 5p": {"electrons_per_atom": 6.0, "centre_eV": -7.93, "lower_mark_eV": -8.1, "upper_mark_eV": -7.5}, "Nb 4d": {"electrons_per_atom": 4.0, "centre_eV": null, "lower_mark_eV": null, "upper_mark_eV": -1.2}, "As 4s": {"electrons_per_atom": 1.8, "centre_eV": -10.62, "lower_mark_eV": -14.2, "upper_mark_eV": -4.4}, "As 4p": {"electrons_per_atom": 3.0, "centre_eV": null, "lower_mark_eV": null, "upper_mark_eV": -1.0}, "Se 4p": {"electrons_per_atom": 4.4, "centre_eV": -2.32, "lower_mark_eV": -5.0, "upper_mark_eV": -0.5}}, "shares_within_0.3_eV_of_the_valence_band_top_percent": {"Se 4p": 89, "Nb 4d": 4, "As 4p": 2, "As 4s": 2, "the rest": 3}, "shares_within_0.3_eV_of_the_conduction_band_bottom_percent": {"Se 4p": 48, "Nb 4d": 30, "As 4p": 11, "the rest": 10}, "shares_of_the_highest_filled_state_percent": {"Se 4p": 87, "As 4p": 4, "Nb 4d": 3, "As 4s": 2, "the rest": 3}, "shares_of_the_lowest_empty_state_percent": {"Se 4p": 54, "Nb 4d": 20, "As 4p": 13, "As 4s": 1, "the rest": 13}}, "structure": {"cell": {"a": 15.275, "b": 13.748, "c": 10.223, "beta": 98.51}, "sites": [["Cs", "4a", 0, 0.0682, 0], ["Cs", "4a", 0.1064, 0.4217, 0.7595], ["Cs", "4a", 0.2501, 0.0761, 0.6695], ["Nb", "4a", 0.1967, 0.2325, 0.2742], ["Nb", "4a", 0.3784, 0.2998, 0.0877], ["As", "4a", 0.4628, 0.1658, 0.8279], ["Se", "4a", 0.0268, 0.1659, 0.6712], ["Se", "4a", 0.0874, 0.31, 0.0856], ["Se", "4a", 0.1132, 0.3379, 0.4324], ["Se", "4a", 0.1305, 0.0868, 0.3299], ["Se", "4a", 0.2024, 0.2122, 0.0195], ["Se", "4a", 0.2929, 0.4608, 0.029], ["Se", "4a", 0.3005, 0.4055, 0.2478], ["Se", "4a", 0.3229, 0.2586, 0.4736], ["Se", "4a", 0.3638, 0.1716, 0.2918], ["Se", "4a", 0.3907, 0.1115, 0.013], ["Se", "4a", 0.3954, 0.3221, 0.8352]], "relaxed_in": "r²SCAN+rVV10", "starting_structure": "a measured one from the Crystallography Open Database"}, "ground_state": {"method": "r²SCAN+rVV10", "program": "our DFT code", "energy_above_hull_meV_per_atom": 0, "magnetic_order": "none"}, "notes_on_the_results": {"notes": ["Part of Nb 4d lies far down, among the s bands, which pull its lower mark down to −8.5 eV, and can pull its centre too, which comes out at −2.73 eV, so neither is given as a value.", "Part of As 4p lies far down, among the s bands, which pull its lower mark down to −10.7 eV, and can pull its centre too, which comes out at −3.83 eV, so neither is given as a value.", "The highest energy at which Cs 5p holds most of the states is −7.57 eV, and the next band begins 2.40 eV above that."]}, "run_times": {"this_property": ["Our DFT code, r²SCAN+rVV10 single point with density of states (34 atoms, 3×3×3 k-mesh, 6×6×6 k-mesh for the density of states): 10 min on 16 vCPUs (AMD EPYC)."]}}